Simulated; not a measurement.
{"formula": "Ba3Pd7Ga2", "space_group": "R-3m", "property": "optical response and colour of a metal", "method": {"name": "r²SCAN", "program": "dft", "known_error": "In our tests on 21 metals, its reflectance near 633 nm missed the measured one by 4 percentage points in the median, but by 19 to 28 in copper, TiN and AuAl₂, and in an earlier test by 38 in VN."}, "notes": ["The spectrum is that of independent particles, without local fields or spin–orbit coupling. The free electrons' damping isn't calculated, but taken as 0.1 eV. The transitions between bands are smeared by 0.1 eV, and their lifetimes, which would smooth peaks and dips, are left out.", "A reflectance is a flat surface's at normal incidence, and the colour is that of its mirror reflection in daylight. They and ε are means over polarisations. The film is free-standing and has that mean ε, and the sunlight is AM1.5G. The sphere is far smaller than the wavelength, and a value for a range is a mean over photon energy.", "The lowest plasmon is taken as the first energy at which ε₁ rises through zero with an ε₂ under 2, or under 5 if that zero is sharp. The strongest peak of energy loss can lie far higher. Over 8 eV ε₁ often grazes zero, so the plasmon can be many eV wide, and another zero could have counted. Its energy hasn't been tested against measurement."], "values": {"unscreened_plasma_energy_of_free_electrons_eV": 3.0, "least_unscreened_plasma_energy_over_polarisations_eV": 2.46, "polarisation_of_plasmon_and_onset": "along c", "lowest_plasmon_eV": 19.91, "interband_onset_eV": null, "reflectance_percent": {"450 nm": 50, "550 nm": 49, "633 nm": 50, "650 nm": 50}, "permittivity_at_633_nm": {"ε1": 1.7, "ε2": 17}, "interband_ε2": {"0.5 eV": 69, "0.75 eV": 33, "1 eV": 19, "1.25 eV": 16, "1.5 eV": 17, "2 eV": 16, "3 eV": 11, "5 eV": 6.1}, "colour_CIELAB": {"L*": 76, "a*": 0, "b*": -1, "C*": 1}, "sunlight_absorbed_by_an_opaque_piece_percent": 47, "daylight_through_a_10_nm_film_percent": 28, "width_of_hyperbolic_range_eV": 0.0, "absorption_of_a_small_sphere_in_water_um2_per_um3": {"400 to 700 nm": 17, "700 to 1350 nm": 6.9}, "mean_interband_ε2_from_800_to_2500_nm": 27}, "structure": {"cell": {"a": 5.773, "c": 25.763}, "sites": [["Ba", "3a", 0, 0, 0], ["Ba", "6c", 0, 0, 0.1408], ["Pd", "3b", 0, 0, 0.5], ["Pd", "18h", 0.1638, 0.8362, 0.4079], ["Ga", "6c", 0, 0, 0.3312]], "relaxed_in": "r²SCAN", "starting_structure": "a guess, made by putting other elements into a structure that a learned potential had relaxed, and scaling its cell"}, "ground_state": {"method": "r²SCAN", "program": "dft", "energy_above_hull_meV_per_atom": 16, "magnetic_order": "none"}, "notes_on_the_results": {"notes": ["The free electrons' plasma energy is 3.00 eV (2.5 across c and 3.9 along c). The plasmon is given for light polarised along c, where the crystal conducts best. That polarisation's ε₁ first rises through zero at 7.73 eV, but with an ε₂ of 2.3 that is too damped to count as a plasmon. With such a loss a zero counts only if its width is under a fifth of its energy, and this one's width is 3.66 eV. The lowest zero that is sharp, or has little loss, is the plasmon at 19.91 eV.", "For light polarised along c, the ε₂ of the transitions between bands is already over 1 at 0.3 eV, the lowest energy that is looked at, so no onset is given. A clear window, in which it stays under 1 just above the plasmon, is looked for only where the plasmon lies under 5 eV.", "At 633 nm, by axis, ε is 4.2 + 16i across c and −3.3 + 18i along c. Depending on the polarisation, it reflects 47% across c and 56% along c, a contrast of 9 points.", "The absorption of a small sphere of it in water has no strong, clear peak between 0.5 and 5 eV, but rises to 77 μm² per μm³ by 5 eV. The sphere's plasmon needs ε₁ near −3.5 and a small ε₂.", "From 1.04 eV to 2.71 eV, ε₁ is negative for one polarisation and positive for another, and that is the widest of several such stretches. But to count as hyperbolic it has to be larger in size than ε₂ in both, and no such range is 0.05 eV wide. Within that stretch it comes nearest at 1.32 eV, where ε is 6.9 + 16i across c and −8.4 + 19i along c."]}, "run_times": {"this_property": ["r²SCAN single point with independent-particle optics (12 atoms, 256 k-points, 213 bands, k·p interpolation between the k-points): 4.5 min on 4 vCPUs (Intel Xeon)."]}}